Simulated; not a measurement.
{"formula": "Ba2VCl6", "space_group": "P2_1/c", "property": "altermagnetism and spin splitting", "method": {"name": "r²SCAN+U+rVV10 (U = 1 eV on V)", "program": "dft", "known_error": "Its classing of a given order agreed with a second analysis for all 137 antiferromagnets in our tests, and r²SCAN overstated the largest splitting by 40% in the one metal that we set against photoemission (Yang et al., arXiv:2405.12575)."}, "notes": ["These values belong to the calculated collinear order, which may well not be the real one, and another order would have others.", "The remaining notes are on the crystal's structure and ground state.", "In our tests on five chlorides and bromides, the gap in r²SCAN with a U was up to 1.5 eV too narrow.", "r²SCAN+U+rVV10 can choose the wrong magnetic order, or give one to a crystal that really has none."], "caution": "Some of these results are doubtful; see the notes after them.", "structure": {"cell": {"a": 6.508, "b": 7.826, "c": 11.426, "beta": 122.95}, "sites": [["Ba", "4e", 0.2859, 0.1003, 0.7418], ["V", "2a", 0, 0, 0], ["Cl", "4e", 0.1706, 0.0179, 0.2534], ["Cl", "4e", 0.2066, 0.7132, 0.0455], ["Cl", "4e", 0.3614, 0.1656, 0.0417]], "relaxed_in": "r²SCAN+U+rVV10 (U = 1 eV on V)", "starting_structure": "a calculated one from the Alexandria database"}, "values": {"is_altermagnet": true, "largest_spin_moment_within_a_sphere_μB": 2.47, "wave_type": "d", "mean_splitting_in_the_top_1_eV_of_filled_states_eV": 0.001, "mean_splitting_in_the_bottom_1_eV_of_empty_states_eV": 0.018, "largest_splitting_in_those_filled_states_eV": 0.007, "is_clearly_below_other_sorts_of_order": false, "best_other_order_less_best_altermagnet_meV_per_magnetic_atom": 0.1}, "ground_state": {"method": "r²SCAN+U+rVV10", "program": "dft", "energy_above_hull_meV_per_atom": 3, "magnetic_order": "antiferromagnetic", "kind_of_order_is_decided_in_this_method": false}, "notes_on_the_results": {"notes": ["In the calculated order, spins are parallel out to 6.51 Å, and opposed in all of the V–V pairs at 6.92 Å and in all at 7.06 Å. The real crystal's pattern can be another.", "It is an altermagnet, of d-wave type. No translation or inversion takes one spin's atoms to the other's, but a twofold screw rotation does. So the two spins' bands are split, with a sign that changes across two surfaces through Γ. Of the orders that were searched, the best that isn't an altermagnet lies within 0.5 meV per V of it, which is too close to rank. That compares the best order of each sort on the structure and k-points of the search's rougher runs, and so leaves out what each gains by relaxing. An order that alternates from cell to cell is no altermagnet. For each of the 7 distinct ways to double the cell, the one that is most like this order was also run, with no atom moved from this order's own relaxed structure. The lowest of those, which alternates across the (010) planes, lies within 0.5 meV per V of it, which is too close to rank. The energy that is given for the best other order counts the lowest of the doubled cells too.", "The splittings leave out spin–orbit coupling, and are between each band and the same band of the other spin at its k-point. A mean splitting is over a mesh of 251 k-points that is skewed to keep off the planes where symmetry allows no splitting. The largest splitting found in the top 1 eV of the filled states is 0.007 eV, between −0.09 and −0.09 eV from the valence top, at a point near k = (0.4, 0.25, −0.07). Bands are paired in order of energy, which understates a splitting where they cross. Here k is in the reciprocal axes of the conventional cell.", "The remaining notes are on the crystal's structure and ground state.", "The magnetic order is undecided, since the lowest states are too close to rank with confidence.", "The gap depends on the order: in r²SCAN+U+rVV10 and on the same k-points, another state, with a net moment of 3.0 μB per formula unit, has a gap that is 0.12 eV narrower."]}, "run_times": {"this_property": ["r²SCAN+U+rVV10 single point with band energies (18 atoms, 80 k-points, bands at 125 k-points, spin-polarised): 28 s on 16 vCPUs (AMD EPYC).", "r²SCAN+U+rVV10 single point, 8 runs (spin-polarised): from 28 s to 64 s (both of those: 36 atoms, 24 k-points) on 16 vCPUs (Intel Xeon), summing to 4.8 min.", "Together these used 84 vCPU-minutes."]}}